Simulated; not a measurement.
{"title": "Selective deposition: binding and first reactions of HfCp₂Cl₂ [dichlorobis(cyclopentadienyl)hafnium] on amorphous WO₃ with 4.1 OH per nm² (a model of tungsten's native oxide)", "notation": "A star marks what is bound to the surface. Cp is cyclopentadienyl.", "series": [{"series": "Selective deposition: HfCp₂Cl₂ [dichlorobis(cyclopentadienyl)hafnium] on each surface", "what_changes": "the surface"}, {"series": "Selective deposition: each precursor on amorphous WO₃ with 4.1 OH per nm² (a model of tungsten's native oxide)", "what_changes": "the precursor"}], "method": {"slab": "The slab is a free film of fixed area, which a learned potential quenched from the melt, gave three split water molecules on top, and annealed. r²SCAN+rVV10 then relaxed it, and found no lower form in three anneals of 2 ps from 700 K. Its lower part is held, and its back is bare. For this record DFT relaxed all but the 41 held atoms of the slab's 105 (W₂₄H₆O₇₅), in a periodic cell of 13.00 by 13.00 Å at 120° (1.46 nm²) that is 32.5 Å high.", "dft": "Plane-wave PAW DFT, with a cutoff of 540 eV (around which the plane waves fade out), the Γ point alone, Gaussian smearing of 0.01 eV and a dipole correction. Each gas is one molecule in a box, at the same cutoff. Structures were converged on r²SCAN+rVV10's own forces, to 0.03 eV/Å unless a doubt says otherwise, by our optimiser, in which a learned potential only chooses the next point. Each energy is then a single point with a search for lower electronic states, magnetic ones included. The values in HSE06-D3(BJ), optB88-vdW, rev-vdW-DF2 and ωB97M-V are such single points on r²SCAN+rVV10's structures, and not those methods' own minima or saddles. ωB97M-V was run only where r²SCAN+rVV10 gives the slab a gap of over 1.2 eV in all the states concerned.", "search_for_poses": "Poses of the whole molecule were proposed by the learned potential PET-MAD-S 1.6.0 and another learned potential, from 240 starts and by brief heating. DFT relaxed 7 of the lowest. The bound state is the lowest that stayed whole, of those and of the reactions' own starts, and a lower one may exist.", "search_for_reactions": "The sorts of reaction were chosen by rule, from the molecule's groups and the face's sites. Each was searched with the potential PET-MAD (PET-MAD-S 1.6, learned from r²SCAN without spin), with D3(BJ) added, from many docked starts at a few sites of each kind and from the lowest poses, by climbing from half-made bonds and by driving them. A second search with a learned potential proposed further paths. DFT followed the likeliest paths of the likeliest sorts, going by their tops and by how firmly their products are held. A product is its own path's, and a lower one may lie at another site. A saddle has a negative curvature in DFT, and was followed down on both sides. No barrier was searched for between the gas, the bound state and a path's own start. A lower path, or another reaction altogether, may exist.", "warnings": "The optimiser's points go through the program's interface for dynamics, which can warn of a trajectory's energy whenever the search jumps to an unrelated structure. A real change of electronic state at a given structure shows against its single point, and is then listed as a doubt.", "states": "All of these are r²SCAN+rVV10's, unless a key names another method. An atom's number is its place in the cell, and a bonded neighbour is any atom within about 1.3 times the sum of the covalent radii, which at a saddle can be a mere contact. Energies count from the surface before the step, with any arriving gas far away. An imaginary wavenumber is from DFT's curvature along a direction that the optimiser's model gave, so its size is a lower limit. A slab's gap and edges are those of the whole thin slab at its k-points, surface states and underside included, so they aren't the material's own. Where a molecule has no bound empty level, its LUMO is a state of its box. The dipole is the whole cell's, and is positive where its positive end is on top. Lists of vibrations hold the other atoms still, and so can give a smaller imaginary one. Positions are those of the molecule and the atoms that hold it, with the vacuum along +z."}, "known_errors": ["This method's transition states missed our check against measurements: r²SCAN+rVV10 put 18 of 19, mostly of small molecules on silicon and metals, lower against the gas than experiments do, and was off by 0.38 eV on average (76% of their mean size, or 3.7 decades in a rate at 250 °C), and rev-vdW-DF2 by 0.30 eV (59%). A second check judged r²SCAN+rVV10's mean errors by pass marks that we fixed beforehand. Its measurements are mostly of small molecules, and its desorptions mostly of weakly bound ones, near 200 K. The 55 free-energy barriers to desorption from metals were 22% off, mostly too high, which passes, but is no better than guessing one value for all (rev-vdW-DF2 was 30% off, mostly too low, and misses). Without Au and Ag r²SCAN+rVV10's error is 32%, which would miss. The 31 on bare oxides and graphite were 18% off, which passes (rev-vdW-DF2 was 29% off, and misses). The 20 prefactors of desorption were 1.5 decades off, mostly too high, which only just passes, but is no better than guessing one value for all. The 16 free-energy barriers to a first reaction on metals were 26% off, mostly too low, which misses (rev-vdW-DF2 was 26% off, mostly too low, and misses). The 14 free-energy barriers to a layer's decomposition on metals were 51% off, mostly too high, which misses, and is no better than guessing one value for all (rev-vdW-DF2 was 50% off, and misses). The worst was four times too high, in a perfect layer that left its fragments no free site, and 3 more layers gave no value. The 10 chances that a precursor reacts at a collision were 4.2 decades off, too high in 8, which misses, and is no better than guessing one value for all (rev-vdW-DF2 was 4.0 decades off, too high in 8, and misses). About half of those references are our estimates from the dose that saturates a face, whereas the calculation is for its best site. The 12 chances that H₂ or CH₄ reacts at a collision with a metal were 1.6 decades off, too high in 12, which passes (rev-vdW-DF2 was 1.0 decades off, too high in 10, and passes). The 43 full layers' densities were 27% off, which misses. On metals the outcome was right for 42 of 43 molecules that react on heating, and 18 of 27 that leave whole, which misses. Another 5 of its slowest cases hadn't ended. No rate was checked for a precursor of Mo, Ru or Hf, on a native oxide, or for any precursor on a layer.", "In r²SCAN+rVV10, 39 bound states moved by 0.02 eV on average (1% of the binding), and by 0.2 eV at most. The tops of 34 fastest reactions moved by 0.11 eV (11% of the barrier): four were lower by 0.1 to 0.5 eV, and three were higher, the worst by 0.8 and 1.2 eV. Once a slower reaction's top fell by 0.5 eV, which made it the fastest. Both searches share their potentials and their rules for sites, so they can miss the same path.", "Outside the rates, energies are electronic ones, extrapolated to no smearing, with no zero-point, thermal or entropy terms and no spin–orbit coupling. They hold for this slab and coverage, and the slab's size wasn't varied for this case.", "The face is one ideal slab, without steps, defects or impurities other than any that its description names, and it carries one such molecule in each cell.", "These are calculated steps on ideal slabs, and no forecast of whether or where a film grows, even where the methods agree. A rule that we built on such steps called 22 of 50 published cases of selective deposition rightly (44%), where always saying “no selectivity” gets 25."], "doubts": ["This is one patch of 1.5 nm² of one glass, whose sites differ from each other and from other patches'. All of its W is W(VI), where a real native oxide has lower oxides and the metal beneath it, which can take or give electrons.", "Some of these results are doubtful; see the notes after them."], "binding": {"value": {"quantity": "adsorption energy, which is negative where it binds. With its sign turned it's the barrier to desorption, if none lies in the way of adsorption", "eV": {"r²SCAN+rVV10": -1.01, "HSE06-D3(BJ)": -1.24, "optB88-vdW": -1.16, "rev-vdW-DF2": -0.89, "ωB97M-V": -1.05}, "agreement": "The slab's 5 methods with dispersion agree on the sign, and span 0.35 eV, or 35% of r²SCAN+rVV10's value."}, "relaxed_poses_above_the_lowest_in_r²SCAN+rVV10_eV": "0.00, 0.00, 0.02 (it reacted), 0.12, 0.12, 0.12, 1.24. These are the relaxations' own energies, before any search for a lower magnetic state.", "held_by": "2 hydrogen bonds between its Cl and the face's H", "shortest_distances_Å": {"its Cl to the face's H": 2.12}, "states": {"the surface alone": {"bonded_neighbours_Å": {"H99": "O4 0.97", "H102": "O56 0.98"}, "bader_charges_e": {"H99": 0.61, "H102": 0.65}, "gap_eV": {"r²SCAN+rVV10": 2.83, "HSE06-D3(BJ)": 3.83}, "band_edges_from_the_vacuum_eV": {"r²SCAN+rVV10": {"highest_filled": -8.19, "lowest_empty": -5.36}, "HSE06-D3(BJ)": {"highest_filled": -8.97, "lowest_empty": -5.14}}, "dipole_e_Å": 0.36}, "the free molecule": {"bonded_neighbours_Å": {"Hf106": "Cl128 2.40, Cl127 2.40, 10 C at 2.48 to 2.53", "Cl127": "Hf106 2.40", "Cl128": "Hf106 2.40"}, "bader_charges_e": {"Hf106": 2.25, "Cl127": -0.67, "Cl128": -0.67}, "homo_lumo_gap_eV": {"r²SCAN+rVV10": 3.87, "HSE06-D3(BJ)": 4.66}}, "the bound molecule": {"bonded_neighbours_Å": {"H99": "O4 0.98", "H102": "O56 0.98", "Hf106": "Cl128 2.39, Cl127 2.44, 10 C at 2.46 to 2.52", "Cl127": "Hf106 2.44", "Cl128": "Hf106 2.39"}, "bader_charges_e": {"H99": 0.62, "H102": 0.64, "Hf106": 2.24, "Cl127": -0.67, "Cl128": -0.63, "sum over the atoms from the gas": 0.1}, "gap_eV": {"r²SCAN+rVV10": 1.76, "HSE06-D3(BJ)": 2.41}, "dipole_e_Å": 1.3}}, "vibrations": {"method": "r²SCAN+rVV10, harmonic, with imaginary wavenumbers written as negative", "moving_atoms": "C10H12Cl2Hf", "zero_point_energy_less_the_reactants_eV": 0.01, "wavenumbers_per_cm": [3365, 3323, 3246, 3246, 3237, 3236, 3233, 3227, 3220, 3216, 3215, 3214, 1474, 1472, 1464, 1462, 1397, 1394, 1389, 1386, 1289, 1285, 1150, 1148, 1091, 1088, 1086, 1085, 1042, 1040, 1033, 1030, 950, 949, 928, 926, 922, 865, 862, 859, 858, 854, 848, 846, 836, 827, 821, 732, 629, 626, 623, 620, 534, 517, 345, 316, 309, 306, 287, 286, 262, 256, 180, 155, 149, 148, 132, 79, 62, 53, 44, 34, 27, 20, 13]}, "positions_Å": "O4 12.51 7.23 14.85; O56 10.06 3.57 16.54; H99 11.71 7.03 15.37; H102 10.74 3.78 17.21; Hf106 11.10 6.56 19.16; C107 8.67 6.92 19.61; C108 8.84 5.52 19.49; C109 9.65 5.09 20.56; C110 10.01 6.22 21.33; C111 9.38 7.35 20.75; H112 8.13 7.55 18.93; H113 8.45 4.92 18.69; H114 9.98 4.07 20.73; H115 10.62 6.21 22.22; H116 9.45 8.37 21.11; C117 12.58 8.40 18.28; C118 11.90 8.88 19.43; C119 12.38 8.16 20.55; C120 13.31 7.21 20.09; C121 13.44 7.36 18.68; H122 12.44 8.75 17.27; H123 11.16 9.67 19.44; H124 12.07 8.30 21.58; H125 13.84 6.48 20.69; H126 14.06 6.76 18.04; Cl127 12.15 4.40 18.76; Cl128 10.28 6.80 16.92"}, "notes_on_the_binding": ["HSE06-D3(BJ)'s values are less sure, since the program warned of the surface alone and the bound molecule (dispersion reference change)."], "reactions": [{"sort": "exchange of its Cl with the face's O–H", "equation": "O–H* + HfCp₂Cl₂ → O–Hf(C₅H₅)₂Cl* + HCl", "reacting_bonds": {"where_the_path's_search_began": "at an OH bonded to one W, with that group's own hydrogen", "bonds_to_form": ["H102–Cl128", "Hf106–O56"], "bonds_to_break": ["O56–H102"], "bonds_free_to_break_or_stay": ["Hf106–Cl128"]}, "outcome": "One saddle was found on the path.", "values": [{"quantity": "barrier, from the bound molecule to the highest saddle", "eV": {"r²SCAN+rVV10": 0.65, "HSE06-D3(BJ)": 0.72, "optB88-vdW": 0.66, "rev-vdW-DF2": 0.67, "ωB97M-V": 0.8}, "agreement": "The slab's 5 methods with dispersion span 0.15 eV, or 23% of r²SCAN+rVV10's value."}, {"quantity": "energy of the highest saddle, from the reactants apart", "eV": {"r²SCAN+rVV10": -0.36, "HSE06-D3(BJ)": -0.52, "optB88-vdW": -0.5, "rev-vdW-DF2": -0.22, "ωB97M-V": -0.25}, "agreement": "The slab's 5 methods with dispersion agree on the sign, and span 0.30 eV, or 83% of r²SCAN+rVV10's value."}, {"quantity": "reaction energy with all the products on the surface, from the reactants apart", "eV": {"r²SCAN+rVV10": -0.83, "HSE06-D3(BJ)": -1.06, "optB88-vdW": -1.02, "rev-vdW-DF2": -0.72, "ωB97M-V": -0.79}, "agreement": "The slab's 5 methods with dispersion agree on the sign, and span 0.34 eV, or 41% of r²SCAN+rVV10's value."}, {"quantity": "reaction energy with the by-product in the gas, from the reactants apart", "eV": {"r²SCAN+rVV10": -0.28, "HSE06-D3(BJ)": -0.49, "optB88-vdW": -0.46, "rev-vdW-DF2": -0.21, "ωB97M-V": -0.36}, "agreement": "The slab's 5 methods with dispersion agree on the sign, and span 0.28 eV, or 100% of r²SCAN+rVV10's value."}, {"quantity": "desorption energy of the by-product, which includes the surface's relaxation afterwards, with no barrier searched for", "eV": {"r²SCAN+rVV10": 0.55, "HSE06-D3(BJ)": 0.56, "optB88-vdW": 0.56, "rev-vdW-DF2": 0.51, "ωB97M-V": 0.43}, "agreement": "The slab's 5 methods with dispersion agree on the sign, and span 0.13 eV, or 24% of r²SCAN+rVV10's value."}], "notes": ["Where two minima follow each other on the path, the saddle between them wasn't located. They can differ in conformation or in bonding.", "HSE06-D3(BJ)'s values are less sure, since the program warned of the surface before the step, the path's start, the saddle, the path's end and the surface after the step (dispersion reference change)."], "states": [{"state": "the path's start", "is": "a minimum", "energy_eV": -0.6, "lengths_Å": {"H102–Cl128": 1.98, "Hf106–O56": 2.39, "O56–H102": 0.99, "Hf106–Cl128": 2.62}, "bonded_neighbours_Å": {"O56": "H102 0.99, W73 1.95, Hf106 2.39", "H102": "O56 0.99", "Hf106": "O56 2.39, 10 C at 2.46 to 2.57, Cl127 2.53, Cl128 2.62", "Cl128": "Hf106 2.62"}, "bader_charges_e": {"O56": -1.22, "H102": 0.61, "Hf106": 2.28, "Cl128": -0.69, "sum over the atoms from the gas": 0.12}, "gap_eV": {"r²SCAN+rVV10": 1.23, "HSE06-D3(BJ)": 1.85}, "dipole_e_Å": 0.82}, {"state": "intermediate 1", "is": "a minimum", "energy_eV": -0.42, "lengths_Å": {"H102–Cl128": 1.83, "Hf106–O56": 2.18, "O56–H102": 1.05, "Hf106–Cl128": 3.64}}, {"state": "the saddle", "is": "a saddle", "energy_eV": -0.36, "lengths_Å": {"H102–Cl128": 1.51, "Hf106–O56": 2.15, "O56–H102": 1.28, "Hf106–Cl128": 3.67}, "angles_deg": {"O56–H102–Cl128": 172, "Hf106–Cl128–H102": 39, "H102–O56–Hf106": 99, "Cl128–Hf106–O56": 49}, "imaginary_wavenumber_per_cm": 525, "bonded_neighbours_Å": {"O56": "W73 1.93, Hf106 2.15", "H102": "Cl128 1.51", "Hf106": "O56 2.15, Cl127 2.41, 10 C at 2.46 to 2.53", "Cl128": "H102 1.51"}, "bader_charges_e": {"O56": -1.2, "H102": 0.5, "Hf106": 2.3, "Cl128": -0.57}, "gap_eV": {"r²SCAN+rVV10": 1.71, "HSE06-D3(BJ)": 2.34}, "dipole_e_Å": 1.14}, {"state": "the path's end", "is": "a minimum", "energy_eV": -0.83, "lengths_Å": {"H102–Cl128": 1.35, "Hf106–O56": 2.08, "O56–H102": 3.46, "Hf106–Cl128": 4.58}, "bonded_neighbours_Å": {"O56": "W73 1.83, Hf106 2.08", "H102": "Cl128 1.35", "Hf106": "O56 2.08, Cl127 2.42, 10 C at 2.47 to 2.53", "Cl128": "H102 1.35"}, "bader_charges_e": {"O56": -1.12, "H102": 0.44, "Hf106": 2.32, "Cl128": -0.46}, "gap_eV": {"r²SCAN+rVV10": 1.72, "HSE06-D3(BJ)": 2.36}, "dipole_e_Å": 1.23}, {"state": "the surface after the step", "is": "a minimum", "lengths_Å": {"Hf106–O56": 2.07}, "bonded_neighbours_Å": {"O56": "W73 1.83, Hf106 2.07", "Hf106": "O56 2.07, Cl127 2.41, 10 C at 2.48 to 2.53"}, "bader_charges_e": {"O56": -1.12, "Hf106": 2.32}, "gap_eV": {"r²SCAN+rVV10": 1.79, "HSE06-D3(BJ)": 2.43}, "band_edges_from_the_vacuum_eV": {"r²SCAN+rVV10": {"highest_filled": -5.9, "lowest_empty": -4.11}, "HSE06-D3(BJ)": {"highest_filled": -6.31, "lowest_empty": -3.88}}, "dipole_e_Å": 1.38}, {"state": "the leaving gas", "is": "a molecule of HCl", "lengths_Å": {"H102–Cl128": 1.28}, "bonded_neighbours_Å": {"H102": "Cl128 1.28", "Cl128": "H102 1.28"}, "bader_charges_e": {"H102": 0.29, "Cl128": -0.29}, "homo_lumo_gap_eV": {"r²SCAN+rVV10": 7.77, "HSE06-D3(BJ)": 8.29}}], "vibrations_at_its_top": {"method": "r²SCAN+rVV10, harmonic, with imaginary wavenumbers written as negative", "moving_atoms": "C10H13Cl2HfO", "zero_point_energy_less_the_reactants_eV": -0.13, "wavenumbers_per_cm": [3327, 3279, 3279, 3254, 3245, 3244, 3238, 3236, 3231, 3227, 3217, 3216, 1475, 1474, 1462, 1460, 1398, 1397, 1392, 1391, 1285, 1282, 1171, 1155, 1152, 1093, 1092, 1088, 1085, 1048, 1040, 1038, 1034, 951, 941, 940, 932, 921, 893, 865, 864, 862, 860, 857, 854, 842, 837, 832, 816, 787, 717, 646, 624, 624, 620, 616, 522, 436, 324, 315, 309, 298, 287, 273, 261, 251, 185, 181, 178, 160, 143, 130, 119, 99, 91, 83, 76, 54, 40, 35, -484]}, "positions_Å": {"the saddle": "O56 10.01 3.83 16.76; W73 10.13 3.73 14.83; H102 9.55 2.77 17.33; Hf106 10.50 4.99 18.50; C107 11.98 4.17 20.34; C108 11.96 3.16 19.36; C109 12.62 3.67 18.21; C110 13.01 4.99 18.47; C111 12.59 5.32 19.79; H112 11.58 4.08 21.34; H113 11.54 2.17 19.45; H114 12.75 3.12 17.29; H115 13.51 5.66 17.79; H116 12.75 6.27 20.28; C117 8.95 4.56 20.36; C118 9.52 5.83 20.64; C119 9.08 6.73 19.66; C120 8.23 6.03 18.77; C121 8.13 4.70 19.22; H122 9.08 3.65 20.93; H123 10.18 6.06 21.46; H124 9.37 7.77 19.56; H125 7.74 6.45 17.90; H126 7.56 3.91 18.76; Cl127 10.91 6.98 17.22; Cl128 9.02 1.65 18.18", "the surface after the step": "O56 10.11 3.86 16.70; W73 10.13 3.75 14.88; Hf106 10.56 4.82 18.49; C107 12.13 4.05 20.31; C108 12.11 3.05 19.31; C109 12.71 3.60 18.15; C110 13.07 4.94 18.42; C111 12.68 5.22 19.75; H112 11.77 3.93 21.31; H113 11.73 2.05 19.39; H114 12.84 3.07 17.22; H115 13.53 5.63 17.73; H116 12.81 6.17 20.26; C117 9.06 4.05 20.31; C118 9.51 5.34 20.72; C119 8.98 6.28 19.82; C120 8.20 5.60 18.86; C121 8.24 4.22 19.17; H122 9.29 3.11 20.79; H123 10.14 5.56 21.56; H124 9.16 7.35 19.83; H125 7.69 6.06 18.03; H126 7.75 3.43 18.63; Cl127 10.85 6.94 17.39"}}, {"sort": "scission of its Hf–Cl bond", "equation": "HfCp₂Cl₂ → Hf(C₅H₅)₂Cl* + Cl*", "reacting_bonds": {"where_the_path's_search_began": "with the molecule's Hf brought to an O atom bonded to one W, and its Cl to a W atom bonded to four O, across the bond between those", "bonds_to_form": ["Hf106–O74", "Cl128–W29"], "bonds_to_break": ["Hf106–Cl128"], "bonds_free_to_break_or_stay": ["O74–W29"]}, "outcome": "One saddle was found on the path.", "doubts": ["Some of these results are doubtful; see the notes after them."], "values": [{"quantity": "barrier, from the bound molecule to the highest saddle", "eV": {"r²SCAN+rVV10": 0.37, "HSE06-D3(BJ)": 0.46, "optB88-vdW": 0.35, "rev-vdW-DF2": 0.39}, "agreement": "The slab's 4 methods with dispersion span 0.11 eV, or 30% of r²SCAN+rVV10's value."}, {"quantity": "energy of the highest saddle, from the reactants apart", "eV": {"r²SCAN+rVV10": -0.64, "HSE06-D3(BJ)": -0.78, "optB88-vdW": -0.81, "rev-vdW-DF2": -0.5}, "agreement": "The slab's 4 methods with dispersion agree on the sign, and span 0.31 eV, or 48% of r²SCAN+rVV10's value."}, {"quantity": "reaction energy with all the products on the surface, from the reactants apart", "eV": {"r²SCAN+rVV10": -0.95, "HSE06-D3(BJ)": -1.04, "optB88-vdW": -1.12, "rev-vdW-DF2": -0.8}, "agreement": "The slab's 4 methods with dispersion agree on the sign, and span 0.32 eV, or 34% of r²SCAN+rVV10's value."}], "notes": ["HSE06-D3(BJ)'s values are less sure, since the program warned of the surface before the step, the path's start, the saddle and the path's end (dispersion reference change)."], "states": [{"state": "the saddle", "is": "a saddle", "energy_eV": -0.64, "lengths_Å": {"Hf106–O74": 2.14, "Cl128–W29": 2.5, "Hf106–Cl128": 3.05, "O74–W29": 1.77}, "angles_deg": {"Cl128–Hf106–O74": 61, "W29–O74–Hf106": 138, "Hf106–Cl128–W29": 82, "O74–W29–Cl128": 78}, "imaginary_wavenumber_per_cm": 51, "bonded_neighbours_Å": {"W29": "O74 1.77, O63 1.80, O26 1.82, O18 1.83, Cl128 2.50", "O74": "W29 1.77, Hf106 2.14", "Hf106": "O74 2.14, Cl127 2.43, Cl128 3.05, 10 C at 2.46 to 2.56", "Cl128": "W29 2.50, Hf106 3.05"}, "bader_charges_e": {"W29": 3.03, "O74": -1.08, "Hf106": 2.3, "Cl128": -0.64, "sum over the atoms from the gas": 0.18}, "gap_eV": {"r²SCAN+rVV10": 1.1, "HSE06-D3(BJ)": 1.75}, "dipole_e_Å": 0.59}, {"state": "the path's end", "is": "a minimum", "energy_eV": -0.95, "lengths_Å": {"Hf106–O74": 2.06, "Cl128–W29": 2.41, "Hf106–Cl128": 3.98, "O74–W29": 1.79}, "bonded_neighbours_Å": {"W29": "O74 1.79, O18 1.81, O63 1.83, O26 1.84, Cl128 2.41", "O74": "W29 1.79, Hf106 2.06", "Hf106": "O74 2.06, Cl127 2.38, 10 C at 2.47 to 2.52", "Cl128": "W29 2.41"}, "bader_charges_e": {"W29": 3.03, "O74": -1.11, "Hf106": 2.31, "Cl128": -0.59, "sum over the atoms from the gas": 0.24}, "gap_eV": {"r²SCAN+rVV10": 1.42, "HSE06-D3(BJ)": 2.05}, "dipole_e_Å": 0.82}], "notes_on_the_results": {"doubts": ["Another proposed path, which might be lower, came to nothing in DFT. The path has a hump, at which no saddle was found."]}}, {"sort": "exchange of its C₅H₅ with the face's O–H", "equation": "O–H* + HfCp₂Cl₂ → O–Hf(C₅H₅)Cl₂* + CpH", "reacting_bonds": {"where_the_path's_search_began": "at an O atom bonded to one W, with the proton of a neighbour, an OH bonded to one W", "bonds_to_form": ["H102–C107", "Hf106–O55"], "bonds_to_break": ["O56–H102"], "bonds_free_to_break_or_stay": ["Hf106–C107", "Hf106–C108", "Hf106–C109", "Hf106–C110", "Hf106–C111"]}, "outcome": "Two saddles were found on the path. The product has a lower form, which DFT relaxed from another start, and the way to it wasn't calculated. DFT relaxed another start at this site to a minimum with the by-product still adsorbed, and that gives the products on the surface. No way to it was joined.", "doubts": ["Some of these results are doubtful; see the notes after them."], "values": [{"quantity": "barrier, from the bound molecule to the highest saddle", "eV": {"r²SCAN+rVV10": 1.29, "HSE06-D3(BJ)": 1.43, "optB88-vdW": 1.27, "rev-vdW-DF2": 1.25}, "agreement": "The slab's 4 methods with dispersion span 0.18 eV, or 14% of r²SCAN+rVV10's value."}, {"quantity": "energy of the highest saddle, from the reactants apart", "eV": {"r²SCAN+rVV10": 0.28, "HSE06-D3(BJ)": 0.19, "optB88-vdW": 0.1, "rev-vdW-DF2": 0.36}, "agreement": "The slab's 4 methods with dispersion agree on the sign, and span 0.26 eV, or 93% of r²SCAN+rVV10's value."}, {"quantity": "reaction energy with all the products on the surface, from the reactants apart", "eV": {"r²SCAN+rVV10": -0.92, "HSE06-D3(BJ)": -1.16, "optB88-vdW": -1.29, "rev-vdW-DF2": -0.87}, "agreement": "The slab's 4 methods with dispersion agree on the sign, and span 0.42 eV, or 46% of r²SCAN+rVV10's value."}, {"quantity": "reaction energy with the by-product in the gas, from the reactants apart", "eV": {"r²SCAN+rVV10": -0.23, "HSE06-D3(BJ)": -0.46, "optB88-vdW": -0.47, "rev-vdW-DF2": -0.26}, "agreement": "The slab's 4 methods with dispersion agree on the sign, and span 0.24 eV, or 104% of r²SCAN+rVV10's value."}, {"quantity": "the same, with the product in its settled form", "eV": {"r²SCAN+rVV10": -0.91, "HSE06-D3(BJ)": -1.03, "optB88-vdW": -1.08, "rev-vdW-DF2": -0.85}, "agreement": "The slab's 4 methods with dispersion agree on the sign, and span 0.23 eV, or 25% of r²SCAN+rVV10's value."}, {"quantity": "desorption energy of the by-product, which includes the surface's relaxation afterwards, with no barrier searched for", "eV": {"r²SCAN+rVV10": 0.69, "HSE06-D3(BJ)": 0.7, "optB88-vdW": 0.82, "rev-vdW-DF2": 0.61}, "agreement": "The slab's 4 methods with dispersion agree on the sign, and span 0.21 eV, or 30% of r²SCAN+rVV10's value."}], "notes": ["Where two minima follow each other on the path, the saddle between them wasn't located. They can differ in conformation or in bonding.", "HSE06-D3(BJ)'s values are less sure, since the program warned of the surface before the step, the path's start, saddle 1, saddle 2, the path's end, the surface after the step, the settled product and the products together on the surface (dispersion reference change)."], "states": [{"state": "saddle 1", "is": "a saddle", "energy_eV": 0.28, "lengths_Å": {"H102–C107": 1.88, "Hf106–O55": 2.38, "O56–H102": 0.99, "Hf106–C107": 2.55, "Hf106–C108": 3.16, "Hf106–C109": 3.39, "Hf106–C110": 2.98, "Hf106–C111": 2.39}, "angles_deg": {"O56–H102–C107": 163, "Hf106–C107–H102": 134, "C107–Hf106–O55": 68, "C108–Hf106–O55": 94, "C109–Hf106–O55": 107, "C110–Hf106–O55": 98, "C111–Hf106–O55": 70}, "imaginary_wavenumber_per_cm": 52, "bonded_neighbours_Å": {"O55": "W17 1.73, Hf106 2.38", "O56": "H102 0.99, W73 1.82", "H102": "O56 0.99", "Hf106": "O55 2.38, Cl127 2.39, Cl128 2.40, C111 2.39, C121 2.48, C117 2.49, C120 2.49, C119 2.52, C118 2.52, C107 2.55", "C107": "H112 1.08, C108 1.41, C111 1.45, Hf106 2.55", "C108": "H113 1.08, C109 1.40, C107 1.41", "C109": "H114 1.08, C110 1.40, C108 1.40", "C110": "H115 1.08, C109 1.40, C111 1.42", "C111": "H116 1.08, C110 1.42, C107 1.45, Hf106 2.39"}, "bader_charges_e": {"O55": -0.97, "O56": -1.12, "H102": 0.64, "Hf106": 2.34, "C107": -0.28, "C108": -0.04, "C109": -0.01, "C110": -0.08, "C111": -0.29}, "gap_eV": {"r²SCAN+rVV10": 0.83, "HSE06-D3(BJ)": 1.41}, "dipole_e_Å": 0.36}, {"state": "the surface after the step", "is": "a minimum", "lengths_Å": {"Hf106–O55": 1.99}, "bonded_neighbours_Å": {"O55": "W17 1.82, Hf106 1.99", "O56": "W73 1.71", "Hf106": "O55 1.99, Cl127 2.33, Cl128 2.35, C120 2.46, C119 2.47, C118 2.47, C117 2.47, C121 2.47"}, "bader_charges_e": {"O55": -1.13, "O56": -0.85, "Hf106": 2.4}, "gap_eV": {"r²SCAN+rVV10": 2.45, "HSE06-D3(BJ)": 3.16}, "band_edges_from_the_vacuum_eV": {"r²SCAN+rVV10": {"highest_filled": -7.1, "lowest_empty": -4.65}, "HSE06-D3(BJ)": {"highest_filled": -7.57, "lowest_empty": -4.42}}, "dipole_e_Å": 0.96}, {"state": "the settled product", "bonded_neighbours_Å": {"O55": "W17 1.74, Hf106 2.22", "O56": "W73 1.82, Hf106 2.01", "Hf106": "O56 2.01, O55 2.22, Cl128 2.40, Cl127 2.44, C118 2.49, C119 2.49, C121 2.49, C120 2.50, C117 2.51"}, "bader_charges_e": {"O55": -0.99, "O56": -1.12, "Hf106": 2.44}, "gap_eV": {"r²SCAN+rVV10": 1.5, "HSE06-D3(BJ)": 2.17}, "dipole_e_Å": 0.55}, {"state": "the products together on the surface", "bonded_neighbours_Å": {"O55": "W17 1.83, Hf106 1.98", "O56": "W73 1.71", "H102": "C107 1.10", "Hf106": "O55 1.98, Cl127 2.33, Cl128 2.35, C120 2.46, C119 2.46, C118 2.48, C121 2.48, C117 2.48", "C107": "H112 1.10, H102 1.10, C108 1.49, C111 1.50", "C108": "H113 1.08, C109 1.35, C107 1.49", "C109": "H114 1.08, C108 1.35, C110 1.46", "C110": "H115 1.08, C111 1.35, C109 1.46", "C111": "H116 1.08, C110 1.35, C107 1.50"}, "bader_charges_e": {"O55": -1.13, "O56": -0.88, "H102": 0.05, "Hf106": 2.4, "C107": 0.01, "C108": -0.03, "C109": -0.04, "C110": -0.08, "C111": -0.08}, "gap_eV": {"r²SCAN+rVV10": 0.97, "HSE06-D3(BJ)": 1.64}, "dipole_e_Å": 1.08}], "notes_on_the_results": {"doubts": ["Another proposed path, which might be lower, came to nothing in DFT. It reacted in another way first."]}}], "rates": {"about": "Rates are by transition-state theory, from each named method's energies on r²SCAN+rVV10's structures, with a value for each temperature. The spread is the range of the methods' logarithms. rev-vdW-DF2 and optB88-vdW are close kin, so their agreement shows little. Gases are ideal, with their translation, rigid rotation, symmetry number and spin. Calculated vibrations are r²SCAN+rVV10's harmonic ones, of the whole molecule and of the surface's light atoms that it engages. A small imaginary one counts as real, and any under 50 cm⁻¹ is raised to that. Estimated vibrations come from a rule of ours, which turns a gas's rigid motions into soft vibrations and is fitted to calculated ones, so their prefactors are only typical ones. On 919 calculated states, most of them outside that fit, it misses the free energy's thermal part by 12% on average (about 13-fold in a rate at 280 °C), and by far more with bulky ligands, so it's shifted to match a like calculated state where there is one. Every site is taken to cover 0.2 nm², to match the calculated one, to ignore its neighbours and to trap each molecule that strikes it while it's empty. Desorption follows from that by detailed balance. “At once” marks a constant over kT/h, about 10¹³ s⁻¹, where this theory fails and no spread is given. A reaction's rate is how fast an unreacted site is converted for good, if that were its only reaction. A product can fall back until its by-product leaves, or until a further step uses it up, which is assumed to take a second. Only the time that a site spends unreacted is counted, so a rate can exceed that step's. The rate includes the wait for a molecule, so it can't exceed the collisions, and methods that all reach that limit may still differ on the barrier. Tunnelling, other conformers and a weakly bound molecule's free gliding are left out, so the spread isn't the whole error. These are single steps on an ideal face, and not rates of growth.", "celsius": [150, 250, 350, 450], "gas_pressure_Pa": 10, "log10_collisions_with_a_site_per_second": [4.1, 4.1, 4.0, 4.0], "the_whole_molecule": {"vibrations": "calculated", "entropy_of_adsorption_J_per_mol_K_at_250_C_and_1_bar": -192, "desorption": {"log10_prefactor_per_second_at_250_C": 17.9, "arrhenius_activation_energy_eV_at_250_C": {"r²SCAN+rVV10": 0.91, "rev-vdW-DF2": 0.8, "optB88-vdW": 1.07, "HSE06-D3(BJ)": 1.14, "ωB97M-V": 0.95}, "log10_rate_constant_per_second": {"r²SCAN+rVV10": [6.9, 9.1, 10.5, 11.4], "rev-vdW-DF2": [8.4, 10.2, 11.4, 12.3], "optB88-vdW": [5.1, 7.6, 9.2, 10.4], "HSE06-D3(BJ)": [4.2, 6.8, 8.6, 9.8], "ωB97M-V": [6.5, 8.7, 10.2, 11.2], "spread": [4.2, 3.4, 2.8, 2.5]}}, "log10_share_of_sites_taken_if_it_did_not_react": {"r²SCAN+rVV10": [-2.8, -5.0, -6.4, -7.4], "rev-vdW-DF2": [-4.2, -6.1, -7.4, -8.3], "optB88-vdW": [-1.0, -3.5, -5.2, -6.4], "HSE06-D3(BJ)": [-0.4, -2.8, -4.6, -5.8], "ωB97M-V": [-2.4, -4.6, -6.1, -7.2], "spread": [3.8, 3.3, 2.8, 2.5]}}, "reactions": [{"equation": "O–H* + HfCp₂Cl₂ → O–Hf(C₅H₅)₂Cl* + HCl", "vibrations": "calculated", "over_its_transition_state_from_the_bound_molecule": {"log10_prefactor_per_second_at_250_C": 11.7, "arrhenius_activation_energy_eV_at_250_C": {"r²SCAN+rVV10": 0.51, "rev-vdW-DF2": 0.53, "optB88-vdW": 0.52, "HSE06-D3(BJ)": 0.58, "ωB97M-V": 0.66}, "log10_rate_constant_per_second": {"r²SCAN+rVV10": [5.6, 6.8, 7.6, 8.1], "rev-vdW-DF2": [5.4, 6.6, 7.5, 8.0], "optB88-vdW": [5.5, 6.7, 7.5, 8.1], "HSE06-D3(BJ)": [4.9, 6.2, 7.1, 7.7], "ωB97M-V": [3.9, 5.4, 6.4, 7.1], "spread": [1.7, 1.4, 1.2, 1.0]}}, "log10_reverse_rate_constant_per_second": {"r²SCAN+rVV10": [7.1, 8.1, 8.7, 9.2], "rev-vdW-DF2": [6.8, 7.8, 8.5, 9.0], "optB88-vdW": [6.7, 7.7, 8.4, 8.9], "HSE06-D3(BJ)": [6.4, 7.5, 8.2, 8.7], "ωB97M-V": [6.4, 7.4, 8.2, 8.7], "spread": [0.7, 0.7, 0.5, 0.5]}, "desorption_of_its_by_product": {"log10_prefactor_per_second_at_250_C": 15.3, "arrhenius_activation_energy_eV_at_250_C": {"r²SCAN+rVV10": 0.5, "rev-vdW-DF2": 0.46, "optB88-vdW": 0.5, "HSE06-D3(BJ)": 0.51, "ωB97M-V": 0.37}, "log10_rate_constant_per_second": {"r²SCAN+rVV10": [9.4, 10.5, 11.3, 11.8], "rev-vdW-DF2": [9.8, 10.9, 11.6, 12.1], "optB88-vdW": [9.3, 10.4, 11.2, 11.7], "HSE06-D3(BJ)": [9.2, 10.4, 11.2, 11.7], "ωB97M-V": [10.8, 11.7, 12.3, 12.7], "spread": [1.6, 1.3, 1.1, 1.0]}}, "log10_chance_that_a_colliding_molecule_reacts_before_it_leaves": {"r²SCAN+rVV10": [-1.4, -2.3, -2.9, -3.3], "rev-vdW-DF2": [-2.9, -3.6, -4.0, -4.2], "optB88-vdW": [-0.1, -0.9, -1.7, -2.3], "HSE06-D3(BJ)": [-0.1, -0.8, -1.5, -2.1], "ωB97M-V": [-2.6, -3.3, -3.8, -4.0], "spread": [2.8, 2.8, 2.5, 2.1]}, "log10_rate_per_site_per_second_if_it_were_the_only_reaction": {"r²SCAN+rVV10": [2.8, 1.8, 1.1, 0.7], "rev-vdW-DF2": [1.2, 0.5, 0.1, -0.2], "optB88-vdW": [4.0, 3.2, 2.3, 1.7], "HSE06-D3(BJ)": [4.0, 3.3, 2.5, 1.9], "ωB97M-V": [1.5, 0.7, 0.3, 0.0], "spread": [2.8, 2.8, 2.4, 2.1]}}, {"equation": "HfCp₂Cl₂ → Hf(C₅H₅)₂Cl* + Cl*", "note": "By r²SCAN+rVV10 at 150 °C its product mostly falls back, so its rate rests on the assumed further step, and would be higher if that is quicker.", "vibrations": "calculated and estimated", "over_its_transition_state_from_the_bound_molecule": {"log10_prefactor_per_second_at_250_C": 11.7, "log10_rate_constant_per_second": {"r²SCAN+rVV10": [8.4, 9.0, 9.4, 9.8], "rev-vdW-DF2": [8.1, 8.8, 9.3, 9.6], "optB88-vdW": [8.6, 9.2, 9.6, 9.9], "HSE06-D3(BJ)": [7.3, 8.1, 8.7, 9.1], "spread": [1.3, 1.1, 0.9, 0.8]}}, "log10_rate_per_site_per_second_if_it_were_the_only_reaction": {"r²SCAN+rVV10": [-3.4, -5.7, -7.2, -8.4], "rev-vdW-DF2": [-5.2, -7.1, -8.4, -9.4], "optB88-vdW": [-1.3, -4.0, -5.8, -7.1], "HSE06-D3(BJ)": [-2.5, -4.8, -6.5, -7.7], "spread": [3.9, 3.1, 2.6, 2.3]}}, {"equation": "O–H* + HfCp₂Cl₂ → O–Hf(C₅H₅)Cl₂* + CpH", "vibrations": "calculated and estimated", "over_its_transition_state_from_the_bound_molecule": {"log10_prefactor_per_second_at_250_C": 11.7, "log10_rate_constant_per_second": {"r²SCAN+rVV10": [-2.6, 0.1, 2.0, 3.3], "rev-vdW-DF2": [-2.1, 0.5, 2.3, 3.6], "optB88-vdW": [-2.3, 0.4, 2.2, 3.5], "HSE06-D3(BJ)": [-4.3, -1.3, 0.8, 2.3], "spread": [2.2, 1.8, 1.5, 1.3]}}, "log10_rate_per_site_per_second_if_it_were_the_only_reaction": {"r²SCAN+rVV10": [-5.5, -4.9, -4.4, -4.1], "rev-vdW-DF2": [-6.4, -5.6, -5.1, -4.7], "optB88-vdW": [-3.4, -3.1, -3.0, -2.9], "HSE06-D3(BJ)": [-4.7, -4.0, -3.7, -3.5], "spread": [3.0, 2.5, 2.1, 1.8]}}]}, "notes_on_the_results": {"doubts": ["D3's coefficients for W switch near these structures, by a step of about 0.13 eV for each such atom, so HSE06-D3(BJ)'s values are less sure."]}, "run_times": ["placing of the adsorbate's starts, by geometry alone: 7 s on 4 vCPUs (Intel Xeon).", "relaxations with a learned potential, and not DFT, 2 runs (128 atoms): 1 to 43 s each on one shared H100.", "anneals by molecular dynamics, and relaxations with a learned potential, and not DFT, 5 runs (117 to 128 atoms): 35 to 68 s each on one shared H100.", "search for poses with the learned potential PET-MAD-S 1.6.0 and D3 (128 atoms): 1,899 s on 16 vCPUs (Intel Xeon).", "r²SCAN+rVV10 relaxation, with the learned potential PET-MAD choosing the steps, 19 runs (105 to 128 atoms): 43 to 1,676 s each on 16 vCPUs (AMD EPYC, Intel Xeon).", "r²SCAN+rVV10 single point, with a search for lower electronic states, 29 runs (105 to 128 atoms): 84 to 1,701 s each on 16 vCPUs (AMD EPYC, Intel Xeon).", "r²SCAN+rVV10 relaxation of a molecule in the DFT code, with the learned potential PET-MAD choosing the steps (23 atoms): 36 s on 16 vCPUs (AMD EPYC).", "r²SCAN+rVV10 single point of a molecule in the DFT code, with a search for lower electronic states (23 atoms): 37 s on 16 vCPUs (AMD EPYC).", "search for the step's paths with the learned potential PET-MAD and D3(BJ), 3 runs (128 atoms): 3,827 to 4,790 s each on 32 vCPUs (AMD EPYC, Intel Xeon).", "first guesses at the step's saddles with the learned potential PET-MAD and D3(BJ), 3 runs (128 atoms): 438 to 476 s each on 16 vCPUs (AMD EPYC, Intel Xeon).", "searches for saddles and their ends with a learned potential, and not DFT, 9 runs (128 atoms): 39 to 347 s each on one shared H100.", "turning groups about their bonds, with no energies, 3 runs: 3 s each on 4 vCPUs (AMD EPYC).", "checks of the proposed structures with the learned potential PET-MAD and D3(BJ), 3 runs (128 atoms): 516 to 1,325 s each on 8 vCPUs (AMD EPYC, Intel Xeon).", "r²SCAN+rVV10 search for saddles and their ends in the DFT code, with the learned potential PET-MAD choosing the steps, 3 runs (128 atoms): 4,816 to 21,769 s each on 32 vCPUs (AMD EPYC, Intel Xeon).", "rev-vdW-DF2 single point of a molecule in the DFT code, with a search for lower electronic states (23 atoms): 25 s on 16 vCPUs (AMD EPYC).", "optB88-vdW single point of a molecule in the DFT code, with a search for lower electronic states (23 atoms): 30 s on 16 vCPUs (AMD EPYC).", "HSE06-D3(BJ) single point of a molecule in the DFT code, with a search for lower electronic states (23 atoms): 10 s on one H200.", "rev-vdW-DF2 single point, with a search for lower electronic states, 4 runs (105 to 128 atoms): 55 to 95 s each on 16 vCPUs (AMD EPYC, Intel Xeon).", "optB88-vdW single point, with a search for lower electronic states, 4 runs (105 to 128 atoms): 66 to 92 s each on 16 vCPUs (AMD EPYC, Intel Xeon).", "HSE06-D3(BJ) single point, with a search for lower electronic states (105 atoms): 19 s on one H200.", "rev-vdW-DF2 single points on 3 structures in the DFT code, with a search for lower electronic states (128 atoms): 173 s on 16 vCPUs (AMD EPYC).", "optB88-vdW single points on 3 structures in the DFT code, with a search for lower electronic states (128 atoms): 221 s on 16 vCPUs (AMD EPYC).", "HSE06-D3(BJ) single points on 3 structures in the DFT code, with a search for lower electronic states (128 atoms): 3,101 s on 16 vCPUs (Intel Xeon).", "r²SCAN+rVV10 search for saddles and their ends in the DFT code, with the learned potential PET-MAD choosing the steps, 6 runs (128 atoms): 242 to 23,528 s each on 16 vCPUs (AMD EPYC, Intel Xeon).", "r²SCAN+rVV10 relaxation of a molecule in the DFT code, with the learned potential PET-MAD choosing the steps, 3 runs (2 to 11 atoms): 22 to 36 s each on 8 vCPUs (AMD EPYC, Intel Xeon).", "r²SCAN+rVV10 single point of a molecule in the DFT code, with a search for lower electronic states, 3 runs (2 to 11 atoms): 36 to 38 s each on 8 vCPUs (AMD EPYC, Intel Xeon).", "rev-vdW-DF2 single point of a molecule in the DFT code, with a search for lower electronic states, 3 runs (2 to 11 atoms): 18 to 36 s each on 8 vCPUs (AMD EPYC, Intel Xeon).", "optB88-vdW single point of a molecule in the DFT code, with a search for lower electronic states, 3 runs (2 to 11 atoms): 18 to 32 s each on 8 vCPUs (AMD EPYC, Intel Xeon).", "HSE06-D3(BJ) single point of a molecule in the DFT code, with a search for lower electronic states, 3 runs (2 to 11 atoms): 18 to 30 s each on 8 vCPUs (AMD EPYC, Intel Xeon).", "rev-vdW-DF2 single points on 5 structures in the DFT code, with a search for lower electronic states (128 atoms): 552 s on 16 vCPUs (Intel Xeon).", "optB88-vdW single points on 5 structures in the DFT code, with a search for lower electronic states (128 atoms): 558 s on 16 vCPUs (Intel Xeon).", "HSE06-D3(BJ) single points on 5 structures in the DFT code, with a search for lower electronic states (128 atoms): 7,048 s on 16 vCPUs (Intel Xeon).", "ωB97M-V single point of a molecule in the DFT code, with a search for lower electronic states (23 atoms): 17 s on one H200.", "ωB97M-V single point of a molecule in the DFT code, with a search for lower electronic states (2 atoms): 90 s on 8 vCPUs (Intel Xeon).", "ωB97M-V single point, with a search for lower electronic states (105 atoms): 59 s on one H200.", "rev-vdW-DF2 single points on 4 structures in the DFT code, with a search for lower electronic states, 2 runs (128 atoms): 322 to 336 s each on 16 vCPUs (AMD EPYC, Intel Xeon).", "optB88-vdW single points on 4 structures in the DFT code, with a search for lower electronic states, 2 runs (128 atoms): 301 to 535 s each on 16 vCPUs (AMD EPYC, Intel Xeon).", "HSE06-D3(BJ) single points on 4 structures in the DFT code, with a search for lower electronic states, 2 runs (128 atoms): 1,934 to 2,460 s each on 16 vCPUs (AMD EPYC, Intel Xeon).", "ωB97M-V single points on 4 structures in the DFT code, with a search for lower electronic states (128 atoms): 8,457 s on 16 vCPUs (AMD EPYC).", "r²SCAN+rVV10 force constants by finite differences in the DFT code, 25 runs (23 to 128 atoms): 174 to 2,247 s each on 16 vCPUs (AMD EPYC, Intel Xeon).", "HSE06-D3(BJ) single point, with a search for lower electronic states, 3 runs (117 to 128 atoms): 445 to 493 s each on 16 vCPUs (AMD EPYC).", "ωB97M-V single point, with a search for lower electronic states, 2 runs (117 to 128 atoms): 2,170 to 5,837 s each on 16 vCPUs (Intel Xeon).", "r²SCAN+rVV10 force constants by finite differences in the DFT code (2 atoms): 43 s on 8 vCPUs (Intel Xeon)."]}